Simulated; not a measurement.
{"formula": "Li2MoO3(TeO3)", "space_group": "P2_1/c", "property": "relaxed structure and ground state", "method": {"name": "LAK", "program": "VASP 6.6.1", "in_general": "The crystal is relaxed with density functional theory in VASP, a plane-wave PAW code, using LAK, a meta-GGA functional, with spin. DFT starts from a learned potential's guess (PET-MAD or PET-OMat) where that lies near the starting structure, and from the starting structure too where the guess goes far. A few collinear magnetic orders are tried wherever a moment survives, and the relaxation keeps the starting symmetry unless such an order lowers it. All this is at 0 K, for perfectly ordered crystals, without zero-point energy, spin–orbit coupling, a Hubbard U or long-range dispersion forces. VASP gives the energies, forces and stresses, and our own optimiser moves the atoms and the cell, with the stress corrected for the finite cutoff."}, "structure": {"cell": {"a": 5.427, "b": 13.254, "c": 8.451, "beta": 124.33}, "sites": [["Li", "4e", 0.0272, 0.0675, 0.2338], ["Li", "4e", 0.2639, 0.1447, 0.0185], ["Mo", "4e", 0.4753, 0.085, 0.7533], ["Te", "4e", 0.1873, 0.7102, 0.9388], ["O", "4e", 0.1828, 0.0521, 0.7778], ["O", "4e", 0.1975, 0.6881, 0.7156], ["O", "4e", 0.2139, 0.2478, 0.6881], ["O", "4e", 0.2976, 0.0226, 0.1645], ["O", "4e", 0.3029, 0.0861, 0.5063], ["O", "4e", 0.3281, 0.6549, 0.4636]], "relaxed_in": "LAK", "starting_structure": "a measured one from the Crystallography Open Database", "before_relaxation": {"space_group": "P2_1/c", "cell": {"a": 5.383, "b": 13.003, "c": 8.454, "beta": 124.62}, "sites": [["Li", "4e", 0.0323, 0.07, 0.2329], ["Li", "4e", 0.2581, 0.1476, 0.0164], ["Mo", "4e", 0.4702, 0.0897, 0.7528], ["Te", "4e", 0.1861, 0.7078, 0.9346], ["O", "4e", 0.1642, 0.0534, 0.7641], ["O", "4e", 0.1935, 0.6919, 0.7115], ["O", "4e", 0.2164, 0.2489, 0.6916], ["O", "4e", 0.3038, 0.0197, 0.1633], ["O", "4e", 0.3102, 0.0909, 0.5079], ["O", "4e", 0.3346, 0.6559, 0.4671]]}}, "values": {"volume_Å3_per_atom": 12.55, "density_g_per_cm3": 4.41, "formation_energy_eV_per_atom": -1.996, "band_gap_eV": 3.43, "least_direct_gap_eV": 3.51, "magnetic_order": "none"}, "measured": ["Measured at 293 K: a = 5.383 Å, b = 13.003 Å, c = 8.454 Å and β = 124.62° (Nguyen and Halasyamani, Inorganic Chemistry, 2012; COD 4330275). The relaxed volume is 3.1% larger. In the measured cell, the relaxed fractional coordinates put every atom within 0.11 Å of its measured place."], "notes_on_the_results": {"notes": ["Relaxed Li₂MoO₃(TeO₃): space group P2_1/c, 40 atoms in the primitive cell, 12.55 Å³ per atom, 4.41 g/cm³", "Neighbours: Li1 has 5 O (4 at 1.92 to 2.05 and 1 at 2.76 Å) [1 more O at 3.03 Å]. Li2 has 5 O at 1.98 to 2.22 Å. Mo has 6 O (3 at 1.74 to 1.77, 2 at 2.14 to 2.20 and 1 at 2.47 Å) [MoO₆ octahedron, uneven bonds, angles 75 to 105°]. Te has 3 O (1 at 1.87, 1 at 1.91 and 1 at 1.94 Å) [TeO₃ trigonal pyramid]. O1 has 1 Mo at 1.77 Å and 2 Li at 1.92 and 2.20 Å. O2 has 1 Te at 1.94 Å, 1 Mo at 2.14 Å and 1 Li at 2.22 Å. O3 has 1 Te at 1.87 Å, 2 Li at 2.14 and 2.76 Å and 1 Mo at 2.47 Å. O4 has 1 Mo at 1.75 Å and 2 Li at 1.95 and 1.98 Å. O5 has 1 Mo at 1.74 Å and 1 Li at 1.93 Å. O6 has 1 Te at 1.91 Å, 2 Li at 2.05 and 2.14 Å and 1 Mo at 2.20 Å. The shortest Li–Li distance is 2.94 Å and Li–Mo 3.14 Å.", "Formation energy: −1.996 eV per atom, from bcc Li (space group Im-3m), bcc Mo (space group Im-3m), trigonal Te (space group P3_121) and O₂ molecules.", "Magnetism: no moments survive from a start with parallel spins.", "Band gap (LAK): 3.43 eV, indirect, from Γ to a point near k = (0.07, 0.07, 0.43). The least direct gap is 3.51 eV, at Γ. Here k is in the reciprocal axes of the conventional cell."]}, "run_times": {"this_calculation": ["The learned potential PET-MAD, first guess at the structure, which DFT may not use (40 atoms): 56 s on 4 vCPUs (AMD EPYC).", "VASP, LAK single point, 2 runs (40 atoms): 7.1 min (12 k-points, spin-polarised, light settings) and 15 min (48 k-points) on 16 vCPUs.", "The learned potential PET-OMat, finite-difference Hessian to precondition DFT's relaxation (40 atoms): 15 s on 4 vCPUs (Intel Xeon).", "VASP, LAK relaxation (40 atoms, 12 k-points, 9 steps): 32 min on 16 vCPUs (Intel Xeon).", "VASP, LAK single point with band energies (40 atoms, 20 k-points, bands at 123 k-points): 42 min on 16 vCPUs (AMD EPYC).", "Together these used 26 vCPU-hours."]}}